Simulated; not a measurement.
{"formula": "Lu2O3", "space_group": "Ia-3", "property": "dielectric response", "method": {"name": "r²SCAN perturbation theory, at 0 K", "program": "dft", "known_error": "In our tests against measurements, in r²SCAN, electronic permittivities of main-group and closed-shell compounds were typically 4% too high (65 crystals), and static ones under 20 were 4% off (85, mostly measured at room temperature)."}, "notes": ["The indices and the reflectance, at normal incidence, hold well below the gap and above the vibrations, and the polarisability is by Clausius and Mossotti's relation.", "Tensors have x along a and y in the plane of a and b, and a Born tensor is that of the atom at its site's listed position, with a row for each direction of the field. An element's sites are numbered in the structure's order.", "The listed frequencies are harmonic, at Γ and transverse, with each degenerate set given once. Stability away from Γ wasn't calculated.", "The remaining notes are on the crystal's structure and ground state.", "The gap in r²SCAN is typically 20 to 30% too narrow, by our tests."], "caution": "The crystal's structure or ground state is in some doubt; see the notes after the results.", "structure": {"cell": {"a": 10.358}, "sites": [["Lu", "8a", 0, 0, 0], ["Lu", "24d", 0.2831, 0, 0.25], ["O", "48e", 0.0975, 0.1417, 0.6298]], "relaxed_in": "r²SCAN", "starting_structure": "a calculated one from the Materials Project"}, "values": {"static_permittivity": 12.6, "electronic_permittivity": 3.87, "ionic_permittivity": 8.76, "refractive_index": 1.97, "principal_refractive_indices": [1.968, 1.968, 1.968], "birefringence": 0.0, "reflectance_below_the_gap": 0.106, "electronic_polarisability_Å3_per_formula_unit": 8.11, "static_permittivity_tensor": [[12.6, 0, 0], [0, 12.6, 0], [0, 0, 12.6]], "electronic_permittivity_tensor": [[3.87, 0, 0], [0, 3.87, 0], [0, 0, 3.87]], "born_charges_e": [{"site": "Lu1", "mean": 3.74, "tensor": [[3.74, -0.47, -0.43], [-0.43, 3.74, -0.47], [-0.47, -0.43, 3.74]]}, {"site": "Lu2", "mean": 3.57, "tensor": [[3.41, 0, 0], [0, 3.46, 0.35], [0, 0.41, 3.83]]}, {"site": "O", "mean": -2.41, "tensor": [[-2.32, 0.03, 0.22], [0.07, -2.24, -0.28], [0.16, -0.16, -2.66]]}], "infrared_active_frequencies_cm-1": [89, 113, 123, 130, 143, 179, 216, 286, 320, 335, 364, 372, 429, 483, 513, 572], "permittivity_that_each_adds": [0.03, 0.0, 0.03, 0.11, 0.01, 0.03, 0.0, 4.91, 0.68, 0.95, 0.03, 1.76, 0.04, 0.05, 0.0, 0.12], "other_optical_frequencies_cm-1": [83, 96, 97, 101, 116, 134, 145, 172, 174, 177, 179, 316, 324, 334, 343, 364, 371, 374, 393, 401, 404, 417, 447, 453, 458, 495, 527, 543, 588, 595, 603, 615], "highest_polar_longitudinal_frequency_cm-1": 617}, "measured": ["The measured highest Raman-active phonon that isn't an LO mode is 612 cm⁻¹, by Raman scattering (quoted by Abrashev et al., Journal of Applied Physics, 2014).", "The measured refractive index is about 1.91, for light of 1,060 nm, at room temperature, by the prism method, on a polycrystal (Kaminskii et al., Laser Physics Letters, 2008).", "A measured frequency includes anharmonicity, which a harmonic one leaves out, and a mode that the measurement doesn't see can lie higher.", "An index that is measured with visible or near-infrared light lies above its long-wavelength limit, and the more so the nearer the light is to the gap.", "Measured: electronic permittivity 4.", "Measured: refractive index 1.927 (C, at 589 nm).", "Measured: refractive index 1.9349 (at 589 nm).", "Measured: static permittivity 12.5 (polycrystal, 298 K).", "Measured: static permittivity 12.5 (cubic, bulk value)."], "ground_state": {"method": "r²SCAN", "program": "dft", "energy_above_hull_meV_per_atom": 0, "magnetic_order": "none"}, "notes_on_the_results": {"notes": ["Of the 8.76 that the ions add to the mean permittivity, 4.91 comes from the vibration at 286 cm⁻¹ (kinetic energy 91% O), 1.76 from that at 372 cm⁻¹ (95% O) and 0.95 from that at 335 cm⁻¹ (96% O). The lowest vibration that adds 0.1 or more is at 130 cm⁻¹ (99% Lu), and adds 0.11. The polar vibrations' mean frequency, weighted by what each adds and taken over inverse squares, is 300 cm⁻¹. That leaves out those under 130 cm⁻¹, which together add only 0.06.", "The lowest optical vibration's kinetic energy is 97% Lu, and the highest one's 98% O.", "The structure's symmetry forbids piezoelectricity.", "The remaining notes are on the crystal's structure and ground state.", "Learned potentials relaxed some other structures of this formula and put them higher, and DFT didn't calculate them, so one may still be lower."]}, "run_times": {"this_property": ["r²SCAN DFPT Γ-point phonons, permittivity and Born charges with their ground state (40 atoms, 3×3×3 k-mesh): 38 min on 16 vCPUs (Intel Xeon)."]}}